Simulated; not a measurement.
{"material": "amorphous SiO₂/largely crystalline HfO₂ with an oxide layer of 75% Ti and 25% Te", "family": "dipole layers between amorphous silica and largely crystalline hafnia", "design": {"dopant": "Ti", "codopant": "Te", "share": 25}, "added_cations_1e14_per_cm2": {"Te": 1.81, "Ti": 5.44}, "method": "Learned potentials made this structure. NEP89 quenched the two films, and PET-MAD relaxed them, and then, with every mass set to 25 u, melted the middle of the stack at 5000 K, held it at 3200 K for 4.5 ps, cooled it to 1400 K in 9 ps and then to 100 K, and relaxed it. r²SCAN at 500 eV (PAW, Γ point, dipole correction) then relaxed it for up to 12 steps, towards 0.12 eV/Å. Atoms tagged 0 stayed where the potentials put them, and those tagged 2 moved as one body. The undoped stacks' and crystalline oxides' values were calculated beforehand in the DFT code, with the same PAW files. A threshold shift is the vacuum step of a blank, which is the same stack with a layer of HfO₂, less this stack's.", "check_against_measurements": "This method missed its check: for six elements, differences between mean shifts were 0.32 V off, where 0.25 was allowed and predicting no change gives 0.44. That supports a large change's direction, and not its size. The other quantities are unchecked. No measured shift was compared for Te. Measured with Ti alone, in other stacks: about +0.25 V for 1 nm of its oxide (Maeng et al., Applied Physics Letters 96, 082905, 2010).", "limits": "There is no silicon channel, gate metal or fixed charge, and the layer was put at the interface by hand. The potentials have no explicit long-range electrostatics. PET-MAD's energies favour large dipoles more than r²SCAN's do, so it probably exaggerates differences between layers. The slab's free faces can set its gap. The melt's height is fixed by an assumed volume for each oxide, which the added thickness mostly repeats.", "note": "This is one small glass. Its step scatters from glass to glass by 0.6 to 1.2 V, depending on the layer, so only the mean of many is a prediction. A state's shares are as the DFT code divides it among the atoms, and another division would give other shares.", "zero_of_the_shifts": "The blank only adds HfO₂ to HfO₂, which should shift nothing, yet its vacuum step lies 0.26 ± 0.05 V from that of the stack with no layer, for an unknown cause. So the zero of these shifts is unsure by about that much, and those from the blank were mostly more negative than the measured ones.", "threshold_shift_of_all_cells_V": {"mean": -0.373, "standard_error": 0.063, "cells": 126, "mean_from_the_stack_with_no_layer": -0.104}, "r2SCAN": {"vacuum_step_hafnia_less_silica_eV": -1.857, "slab_gap_eV": 2.924, "highest_filled_state_shares": {"Si": 0.01, "O": 0.76, "Hf": 0.03, "Ti": 0.01, "Te": 0.19}, "lowest_empty_state_shares": {"Si": 0.0, "O": 0.19, "Hf": 0.01, "Ti": 0.79, "Te": 0.01}, "threshold_shift_V": -0.448, "largest_force_left_eV_per_angstrom": 0.094, "dopants": {"Te": {"effective_coordination_number": 3.98, "oxygen_bond_angstrom": 1.984, "share_of_its_oxygens_on_Si": 0.25, "share_of_its_oxygens_on_Hf": 0.25}, "Ti": {"effective_coordination_number": 4.44, "oxygen_bond_angstrom": 1.868, "share_of_its_oxygens_on_Si": 0.32, "share_of_its_oxygens_on_Hf": 0.5}}, "Si_O_Si_bridges": 42, "oxygens_on_one_Si": 12, "O_O_bonds": 0}, "structure_from_the_learned_potentials": {"cell_angstrom": [10.5, 10.5, 29.0], "elements": "Si O Si Si Si O O Si O O Si O O O O O Si O Si O O O O Si O Si Si O O O O Si O O O Si Si Si O O O Si Si Si Si O Si O O O O O O Si O O Si O O O O O O O O O Si O O Si O O Hf Hf O O O O Hf O Hf O O O O O O O Hf O O O O Hf Hf O O O Hf Hf O O Hf Hf O O O Hf O O O O O O O Hf Hf O Hf O O O O O O O O Hf O Hf O Hf Hf O O Hf O Hf O Hf O Hf Hf O Ti O O O O O Ti Ti O O Te O O O O O Ti O O Te Ti O O Ti", "tags": "000101000001100001110101011000110100001110110110101011000011010011101011212221211122111211212222122122212211221122212211112211121211211221221111111111111111111111111111", "positions_angstrom": [[4.517, 4.554, 6.075], [3.075, 4.313, 6.768], [4.161, 9.939, 6.092], [8.126, 6.028, 13.308], [8.043, 7.101, 6.157], [4.253, 0.603, 10.114], [4.951, 3.144, 5.418], [3.866, 0.668, 8.573], [1.1, 3.578, 8.435], [8.564, 9.489, 8.523], [5.426, 1.963, 6.435], [0.004, 10.271, 10.12], [8.938, 8.332, 10.9], [9.339, 2.092, 8.163], [1.422, 2.11, 6.327], [8.844, 5.83, 5.561], [1.598, 0.598, 6.908], [3.905, 2.458, 11.901], [1.424, 4.305, 14.08], [7.34, 7.388, 12.859], [9.036, 8.365, 6.219], [4.436, 4.997, 11.381], [6.899, 2.22, 7.001], [5.894, 4.538, 14.904], [2.257, 0.732, 8.387], [4.367, 6.406, 10.576], [9.677, 8.951, 9.625], [7.51, 6.721, 7.655], [4.508, 1.939, 7.789], [8.569, 0.456, 6.266], [0.648, 5.987, 11.045], [1.386, 7.248, 10.35], [5.689, 4.797, 7.182], [2.082, 4.383, 17.535], [2.621, 10.382, 5.872], [6.006, 6.187, 7.954], [9.541, 4.578, 6.276], [8.461, 1.982, 6.782], [4.718, 7.654, 11.534], [2.876, 6.721, 9.926], [0.348, 7.843, 9.197], [9.264, 9.726, 7.056], [4.037, 3.933, 12.522], [1.396, 5.66, 16.762], [1.624, 3.633, 6.882], [10.366, 10.064, 12.686], [0.933, 10.041, 11.42], [5.227, 0.574, 5.62], [5.562, 6.194, 9.491], [0.638, 4.596, 6.017], [1.421, 2.94, 14.899], [5.017, 7.252, 7.233], [6.987, 0.607, 15.597], [3.624, 0.913, 11.581], [9.304, 4.631, 7.91], [4.519, 5.859, 5.084], [5.155, 7.275, 5.606], [0.322, 10.137, 7.101], [2.687, 4.517, 13.119], [2.016, 0.702, 11.554], [6.736, 7.377, 5.223], [8.795, 9.132, 14.345], [4.384, 8.617, 5.185], [4.37, 9.854, 7.731], [8.688, 5.397, 11.934], [9.913, 3.699, 10.397], [10.153, 4.821, 11.573], [8.979, 3.137, 5.76], [4.25, 10.343, 12.598], [10.008, 3.449, 8.795], [5.05, 3.784, 13.764], [5.17, 5.834, 15.555], [3.583, 2.844, 22.396], [1.879, 6.813, 19.796], [8.826, 1.433, 21.911], [3.585, 1.472, 23.87], [1.836, 3.962, 22.094], [1.775, 6.938, 17.717], [0.084, 2.848, 22.391], [7.053, 2.64, 20.274], [5.416, 1.25, 19.652], [7.241, 5.236, 19.712], [5.332, 1.434, 21.91], [3.581, 6.732, 23.841], [10.302, 5.378, 17.069], [8.82, 7.62, 18.38], [5.454, 7.517, 18.195], [1.838, 9.219, 22.082], [5.263, 6.226, 19.759], [1.834, 2.368, 18.794], [7.084, 4.293, 23.915], [6.794, 1.808, 18.053], [3.58, 4.29, 23.916], [0.086, 8.102, 22.362], [5.332, 5.44, 23.48], [8.832, 3.959, 22.099], [7.098, 10.489, 19.991], [3.589, 9.528, 23.9], [8.836, 0.178, 23.488], [10.454, 8.991, 18.414], [5.331, 3.96, 22.104], [0.086, 4.292, 23.909], [7.086, 8.099, 22.366], [0.29, 3.692, 18.646], [0.083, 6.732, 23.834], [5.329, 6.687, 21.888], [3.728, 0.059, 19.89], [8.866, 6.356, 19.924], [5.341, 9.217, 22.085], [1.836, 6.692, 21.884], [10.392, 0.151, 19.599], [1.813, 8.928, 19.3], [7.081, 1.474, 23.872], [0.088, 9.53, 23.9], [0.085, 1.473, 23.861], [8.624, 1.396, 19.628], [3.588, 8.1, 22.364], [7.081, 6.732, 23.843], [7.077, 3.896, 18.109], [3.761, 7.76, 20.128], [7.062, 7.736, 20.262], [10.217, 8.406, 16.47], [8.828, 6.688, 21.885], [7.09, 9.529, 23.906], [3.87, 2.709, 20.313], [9.004, 2.964, 18.183], [10.324, 2.631, 20.313], [1.835, 5.44, 23.473], [0.192, 4.286, 13.006], [7.081, 2.846, 22.397], [7.273, 8.336, 16.443], [7.017, 8.946, 18.608], [8.833, 5.44, 23.475], [10.45, 7.818, 20.237], [7.659, 5.414, 17.002], [5.338, 0.178, 23.489], [1.839, 1.436, 21.909], [8.893, 6.759, 16.316], [8.836, 9.217, 22.083], [1.839, 0.178, 23.486], [8.626, 10.179, 17.895], [1.843, 0.714, 19.87], [3.652, 9.061, 18.286], [5.17, 4.576, 18.464], [5.677, 1.581, 16.491], [4.148, 1.261, 15.522], [9.247, 6.465, 14.393], [1.586, 8.533, 11.366], [6.178, 3.392, 16.076], [10.053, 0.352, 15.592], [8.332, 10.028, 15.956], [8.32, 8.925, 12.51], [3.794, 8.33, 16.424], [1.99, 0.162, 14.627], [2.292, 1.408, 16.042], [7.226, 4.975, 14.118], [5.405, 10.157, 18.017], [4.381, 2.172, 17.933], [0.184, 5.348, 19.759], [6.906, 9.889, 12.194], [5.344, 7.622, 15.985], [2.203, 10.412, 17.519], [3.291, 5.321, 19.804], [0.404, 9.46, 14.575], [5.365, 8.921, 12.664], [5.387, 8.428, 14.373], [1.549, 5.593, 15.153], [3.528, 3.618, 18.755]]}, "structure_after_r2SCAN": {"cell_angstrom": [10.5, 10.5, 29.0], "elements": "Si O Si Si Si O O Si O O Si O O O O O Si O Si O O O O Si O Si Si O O O O Si O O O Si Si Si O O O Si Si Si Si O Si O O O O O O Si O O Si O O O O O O O O O Si O O Si O O Hf Hf O O O O Hf O Hf O O O O O O O Hf O O O O Hf Hf O O O Hf Hf O O Hf Hf O O O Hf O O O O O O O Hf Hf O Hf O O O O O O O O Hf O Hf O Hf Hf O O Hf O Hf O Hf O Hf Hf O Ti O O O O O Ti Ti O O Te O O O O O Ti O O Te Ti O O Ti", "tags": "000101000001100001110101011000110100001110110110101011000011010011101011212221211122111211212222122122212211221122212211112211121211211221221111111111111111111111111111", "positions_angstrom": [[4.517, 4.554, 6.075], [3.075, 4.313, 6.768], [4.161, 9.939, 6.092], [7.858, 5.793, 13.323], [8.043, 7.101, 6.157], [4.158, 0.592, 10.142], [4.951, 3.144, 5.418], [3.866, 0.668, 8.573], [1.1, 3.578, 8.435], [8.564, 9.489, 8.523], [5.426, 1.963, 6.435], [-0.106, 10.161, 10.227], [8.761, 8.227, 10.878], [9.339, 2.092, 8.163], [1.422, 2.11, 6.327], [8.844, 5.83, 5.561], [1.598, 0.598, 6.908], [3.593, 2.552, 11.746], [1.363, 4.197, 13.954], [7.138, 7.171, 12.83], [9.036, 8.365, 6.219], [4.499, 5.049, 11.452], [6.899, 2.22, 7.001], [5.558, 4.382, 14.912], [2.257, 0.732, 8.387], [4.3, 6.405, 10.572], [9.585, 8.867, 9.66], [7.51, 6.721, 7.655], [4.508, 1.939, 7.789], [8.569, 0.456, 6.266], [0.447, 5.937, 11.14], [1.266, 7.144, 10.432], [5.689, 4.797, 7.182], [1.692, 4.068, 17.483], [2.621, 10.382, 5.872], [6.006, 6.187, 7.954], [9.541, 4.578, 6.276], [8.461, 1.982, 6.782], [4.578, 7.746, 11.441], [2.749, 6.588, 10.007], [0.267, 7.764, 9.26], [9.264, 9.726, 7.056], [3.823, 3.981, 12.453], [1.134, 5.416, 16.746], [1.624, 3.633, 6.882], [10.204, 9.868, 12.78], [0.803, 9.91, 11.531], [5.227, 0.574, 5.62], [5.49, 6.209, 9.476], [0.638, 4.596, 6.017], [1.714, 2.747, 14.535], [5.017, 7.252, 7.233], [6.609, 0.45, 15.6], [3.447, 0.962, 11.565], [9.304, 4.631, 7.91], [4.519, 5.859, 5.084], [5.155, 7.275, 5.606], [0.322, 10.137, 7.101], [2.469, 4.717, 12.902], [1.87, 0.593, 11.618], [6.736, 7.377, 5.223], [8.525, 8.921, 14.382], [4.384, 8.617, 5.185], [4.37, 9.854, 7.731], [8.5, 5.173, 11.981], [9.858, 3.63, 10.391], [10.002, 4.707, 11.61], [8.979, 3.137, 5.76], [4.15, 10.511, 12.663], [10.008, 3.449, 8.795], [4.637, 3.664, 13.811], [4.898, 5.728, 15.542], [3.121, 2.648, 22.414], [1.439, 6.634, 19.78], [8.364, 1.237, 21.928], [3.123, 1.276, 23.888], [1.374, 3.766, 22.111], [1.627, 6.626, 17.709], [-0.378, 2.651, 22.409], [6.602, 2.467, 20.289], [4.975, 1.067, 19.68], [6.779, 5.062, 19.738], [4.869, 1.237, 21.928], [3.119, 6.535, 23.859], [10.02, 5.241, 17.025], [8.327, 7.459, 18.419], [5.016, 7.386, 18.19], [1.376, 9.022, 22.1], [4.811, 6.079, 19.763], [1.393, 2.26, 18.967], [6.621, 4.096, 23.932], [6.385, 1.643, 18.073], [3.118, 4.093, 23.934], [-0.376, 7.906, 22.38], [4.869, 5.244, 23.498], [8.37, 3.763, 22.117], [6.668, 10.314, 19.994], [3.127, 9.332, 23.918], [8.374, -0.019, 23.506], [9.9, 8.857, 18.529], [4.869, 3.764, 22.122], [-0.377, 4.096, 23.926], [6.624, 7.902, 22.384], [-0.151, 3.529, 18.663], [-0.38, 6.536, 23.852], [4.867, 6.491, 21.906], [3.363, -0.21, 19.952], [8.386, 6.177, 19.948], [4.878, 9.02, 22.103], [1.374, 6.495, 21.902], [9.99, 0.054, 19.632], [1.34, 8.729, 19.162], [6.618, 1.278, 23.889], [-0.374, 9.333, 23.918], [-0.377, 1.277, 23.879], [8.188, 1.271, 19.644], [3.125, 7.903, 22.381], [6.618, 6.536, 23.86], [6.627, 3.744, 18.118], [3.288, 7.574, 20.129], [6.588, 7.564, 20.274], [9.903, 8.206, 16.608], [8.365, 6.492, 21.902], [6.628, 9.332, 23.923], [3.457, 2.492, 20.346], [8.572, 2.82, 18.162], [9.774, 2.555, 20.331], [1.373, 5.244, 23.49], [0.034, 4.099, 13.021], [6.619, 2.649, 22.415], [6.894, 8.199, 16.433], [6.563, 8.793, 18.616], [8.371, 5.243, 23.492], [9.998, 7.654, 20.264], [7.352, 5.244, 17.069], [4.876, -0.019, 23.507], [1.377, 1.239, 21.926], [8.574, 6.579, 16.36], [8.374, 9.021, 22.1], [1.377, -0.018, 23.504], [8.187, 10.042, 17.901], [1.502, 0.491, 19.81], [3.232, 8.884, 18.232], [4.725, 4.464, 18.463], [5.295, 1.396, 16.538], [3.744, 1.17, 15.603], [8.931, 6.233, 14.455], [1.476, 8.415, 11.466], [5.8, 3.242, 16.099], [9.708, 0.148, 15.643], [7.947, 9.865, 15.959], [8.102, 8.695, 12.513], [3.44, 8.239, 16.335], [1.645, -0.024, 14.728], [1.901, 1.354, 16.003], [6.894, 4.751, 14.083], [4.988, 10.025, 17.972], [3.989, 2.036, 17.98], [-0.278, 5.218, 19.714], [6.752, 9.759, 12.225], [4.996, 7.53, 15.926], [1.999, 10.456, 17.628], [2.835, 5.12, 19.845], [0.102, 9.259, 14.667], [5.117, 8.983, 12.65], [5.13, 8.334, 14.31], [1.349, 5.347, 15.148], [3.105, 3.451, 18.815]]}, "run_times": ["melt and quench of 2 cells with the learned potential PET-MAD, 64 runs (168 atoms): 2,744 to 5,994 s each on 4 vCPUs (AMD EPYC, Intel Xeon).", "r²SCAN relaxation, 128 runs (168 atoms): 97 to 1,153 s each on 16 vCPUs (AMD EPYC, Intel Xeon).", "HSE06 single point, 4 runs (168 atoms): 422 to 689 s each on 16 vCPUs (AMD EPYC, Intel Xeon)."]}